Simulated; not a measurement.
{"formula": "Sc5PtAu2", "space_group": "Pbam", "property": "plasma frequency and Fermi velocity", "method": {"name": "r²SCAN", "program": "The DFT code and BoltzTraP2 26.3.1", "known_error": "In our tests on 28 metals, its plasma frequencies missed the measured ones by 13% in the median and were mostly too high, most of all in the magnets Fe and FeSn, at 1.7 and 2.6 times the measured."}, "notes": ["BoltzTraP2 interpolated the bands from 760 irreducible k-points. The sums over the Fermi surface are at 300 K, without spin–orbit coupling. The plasma frequency is Drude's, unscreened. All electrons are taken to have one mean free path λ, which isn't calculated. Correlations that make electrons heavier are left out."], "structure": {"cell": {"a": 6.385, "b": 11.051, "c": 4.645}, "sites": [["Sc", "2a", 0, 0, 0], ["Sc", "4g", 0.1533, 0.2839, 0], ["Sc", "4h", 0.1711, 0.597, 0.5], ["Pt", "2c", 0, 0.5, 0], ["Au", "4h", 0.0823, 0.8477, 0.5]], "relaxed_in": "r²SCAN", "starting_structure": "a calculated one from the Alexandria database"}, "values": {"plasma_frequency_eV": 2.17, "rms_fermi_velocity_1e5_m_per_s": 2.19, "resistivity_times_mean_free_path_1e-16_ohm_m2": 24.9, "lowest_plasma_frequency_eV": 1.33, "highest_plasma_frequency_eV": 2.73, "resistivity_times_mean_free_path_along_best_axis_1e-16_ohm_m2": 17.5, "resistivity_times_mean_free_path_along_worst_axis_1e-16_ohm_m2": 55.2}, "ground_state": {"method": "r²SCAN", "program": "dft", "energy_above_hull_meV_per_atom": 32, "magnetic_order": "none"}, "notes_on_the_results": {"notes": ["The plasma frequency is 2.73 eV along c, 2.22 along b and 1.33 along a, with a root mean square of 2.17. On their own k-mesh, these sums have 0.77 states per eV and atom at the Fermi level.", "The resistivity times λ is 17.5 × 10⁻¹⁶ Ω m² along c, 22.1 along b and 55.2 along a, with a harmonic mean of 24.9."]}, "run_times": {"this_property": ["r²SCAN single point with band energies, 7 runs (16 atoms, 140 k-points): from 11 s (bands at 48 k-points) to 39 s (bands at 760 k-points) on 16 vCPUs, summing to 3.2 min.", "BoltzTraP2, band interpolation and Boltzmann transport, 4 runs (16 atoms): from 3 s (9 bands, 48 irreducible k-points) to 7 s (11 bands, 760 irreducible k-points) on 4 vCPUs (Intel Xeon), summing to 17 s.", "Together these used 53 vCPU-minutes."]}}